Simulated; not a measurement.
{"formula": "Zn2V2O7", "space_group": "C2/c", "property": "point defect", "of": {"defect": "Si on V's site"}, "method": {"name": "r²SCAN supercell at one k-point, searched from several starting structures in PBEsol, relaxed in VASP, given its energies by single points in our DFT code, corrected for its size, and set against HSE06's band edges", "program": "VASP 6.6.1 for the supercells' structures, with our DFT code for their energies, our DFT code for the band edges and the permittivity, and pydefect 0.10.1 for the correction", "known_error": "Twenty-four acceptors' levels were 0.26 eV from measured ones on average, and mostly too deep; formation energies were 0.5 eV off for Schottky and Frenkel pairs, nearly all in halides, and a like calculation of neutral oxygen vacancies was 0.8 eV off. All those tests but the oxygen vacancies' had VASP's energies for the supercells, and not our DFT code's. The cells weren't relaxed again in our DFT code, which would usually change the energies only slightly. A capture's relaxation and emission peak are more sensitive to that."}, "notes": ["Charges from +3 to −1 were calculated, in a supercell of 88 atoms whose images lie 10.1 Å apart. There, at one mean-value k-point, away from Γ, VASP relaxed 14 defect structures with PBEsol, and then, with r²SCAN, the best at each charge that the defect held. A relaxation stops, often at its first step in the second functional, once it is predicted to gain under 4 meV more in the first or 8 meV in the second, and that gain is counted. One that runs out of steps may have up to 50 meV left. The size correction (after Kumagai and Oba) uses a static permittivity of 8.7 to 10.6 by axis.", "Its structure at a charge of +1 isn't described here, and may differ by bonds that are broken or made. Only the nearest neighbours are listed, so longer bonds may be left out. In such a compound of V, HSE06's gap may be too wide as well as too narrow, and the levels' depths err with it. The edges' error also passes into the formation energies of charged states, and of those with a shallow or localised carrier.", "The remaining notes are on the crystal's structure and ground state.", "In our tests on thirteen oxides of pentavalent V, the gap in r²SCAN was from 13% narrower than the measured one to 30% wider, and more often wider."], "caution": "Some of these results are doubtful; see the notes after them.", "structure": {"cell": {"a": 7.47, "b": 8.262, "c": 10.1, "beta": 111.62}, "sites": [["Zn", "8f", 0.1773, 0.0744, 0.4791], ["V", "8f", 0.2436, 0.255, 0.7936], ["O", "4e", 0, 0.6879, 0.25], ["O", "8f", 0.1108, 0.096, 0.105], ["O", "8f", 0.2156, 0.2703, 0.3618], ["O", "8f", 0.2169, 0.4163, 0.1143]], "relaxed_in": "r²SCAN", "starting_structure": "a calculated one from the Materials Project"}, "values": {"host_band_gap_eV": 4.04, "stable_charges": null, "transition_levels": [{"charges": "+2/+1", "above_valence_band_eV": null, "below_conduction_band_eV": null}, {"charges": "+1/0", "above_valence_band_eV": null, "below_conduction_band_eV": null}, {"charges": "0/-1", "above_valence_band_eV": 1.18, "below_conduction_band_eV": 2.85}], "formation_energy_with_fermi_level_at_valence_band_top_eV": {"+2": 0.81, "+1": null, "0": 2.14, "-1": 3.32}, "formation_energy_with_fermi_level_in_mid_gap_eV": 1.3, "growth_for_these_energies": {"favours_the_defect": "most", "chemical_potentials_from_elements_at_0_K_eV": {"Si": -6.86, "V": -6.21}, "in_equilibrium_with": ["O₂ gas at 1000 K and 1 bar", "solid SiO₂ from the Materials Project", "solid Zn₂SiO₄ from the Materials Project"]}, "unpaired_electrons": {"+2": 1, "+1": 0, "0": 1, "-1": 0}, "capture_of_a_carrier": {"charge_before": 0, "captures": "electron", "zero_phonon_line_eV": 2.85, "relaxation_energy_eV": null, "mean_phonon_energy_meV": null, "huang_rhys_factor": null, "classical_barrier_to_nonradiative_capture_eV": null, "emission_peak_if_radiative_eV": null, "emission_width_at_300_K_eV": null}}, "ground_state": {"method": "r²SCAN", "program": "our DFT code", "energy_above_hull_meV_per_atom": 0, "magnetic_order": "none"}, "notes_on_the_results": {"notes": ["Aligned by the mean electrostatic potential, HSE06's valence-band top lies 0.78 eV below r²SCAN's, and its conduction-band bottom 0.50 eV above r²SCAN's, whose gap is 2.76 eV with the supercell's settings. Unless it is said below, a deep level stays put while those edges move, so its depth changes by that edge's shift.", "The formation energies and levels are from single points in our DFT code with r²SCAN, at the same k-point, on the structures that VASP relaxed: the perfect cell's and the defect's at charges of +3, +2, +1, 0 and −1. The elements' energies are our DFT code's too, as the chemical potentials are. The structures, the spins, the orbitals that decide which states count and the relaxation that follows a capture are VASP's. So are r²SCAN's own gap and band edges above, and the energy by which the perfect crystal traps a carrier, which therefore compares only roughly with the energies here.", "At a charge of −1, it has 4 O at 1.59 to 1.69 Å, where V had 4 O at 1.66 to 1.77 Å. At a charge of 0, with one unpaired electron and 69% of the atoms' spin on two O, it has 4 O at 1.61 to 1.64 Å, where V had 4 O at 1.66 to 1.77 Å. At a charge of +2, with one unpaired electron and 71% of the atoms' spin on one O, it has 4 O at 1.58 to 1.73 Å, where V had 4 O at 1.66 to 1.77 Å (of which 1 O is now 2.42 Å away), and lies 1.1 Å off the site, and one O atom has moved 1.1 Å off its site.", "At a charge of 0 the defect can capture an electron from the conduction-band bottom, which frees 2.85 eV. The energy that the atoms then give to phonons is too sensitive to the small forces that were left on the initial structure, so it isn't given, and nor is what follows from it. Any error in HSE06's gap passes into these energies. The electron is taken from its band's edge, though by this method it first traps itself in this crystal, by 0.33 eV, which would lower the zero-phonon line by as much.", "The closed shell at a charge of +1 came out unstable beside a stable open one, from whose structure it wasn't started. So a lower form or spin of it may have been missed, and its energy and levels aren't settled.", "These numbers aren't settled, and are only for information. The charges that came out stable are +2, 0 and −1. With the Fermi level at the valence-band top, the formation energy came out at 1.90 eV at a charge of +1. Counted from the valence-band top, the runs put the level (+2/0) at 0.66 eV.", "With the Fermi level at the valence-band top, the formation energy is 2.71 eV at a charge of +3. By these runs that charge is never stable, and in a larger cell the defect may not keep it.", "O₂ is taken as no richer than at 1000 K and 1 bar, and all else is at 0 K. With the Fermi level less than 0.72 eV below the conduction-band bottom its energy is below zero, so it would form until it had pushed the Fermi level back."]}, "run_times": {"this_property": ["Our DFT code, r²SCAN single point, 7 runs: from 11 s (22 atoms, 30 k-points) to 1.9 min (88 atoms, 1 k-point, spin-polarised) on 4 vCPUs, summing to 6.0 min.", "Our DFT code, HSE06 single point with band energies (22 atoms, 30 k-points, bands at 2 k-points): 1.9 min on 16 vCPUs (AMD EPYC).", "Our DFT code, r²SCAN single point with band energies (22 atoms, 75 k-points, bands at 4 k-points): 13 s on 4 vCPUs (AMD EPYC).", "Our DFT code, r²SCAN DFPT Γ-point phonons, permittivity and Born charges with their ground state (22 atoms, 48 k-points, further k-points of its own for the field's response): 45 s on 16 vCPUs (AMD EPYC).", "pydefect, finite-size charge corrections, 17 runs: 2 to 3 s each on 4 vCPUs, summing to 37 s.", "Its runs, timed or not, include those on the perfect crystal, and any on an element, but not those behind its hull of competing phases."]}}